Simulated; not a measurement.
{"series": "Core levels after adsorption of ammonia and the primary amines, RNH2, on bare cubic TaN(100), distorted", "what_changes": "the group R", "about": "These values are gathered from the members' own records, and the series may have further members that aren't given here. A pair of members is compared in the methods that have both. The methods disagree on it if two put it in opposite orders, each by more than any stated margin, and it's otherwise too close to tell if one is within that margin. Signs are counted likewise. A percentage is null where the mean size is within the margin. Agreement between methods doesn't show that they're right.", "quantities": [{"quantity": "N 1s binding energy from the Fermi level, in eV", "methods_and_checks": ["Plane-wave PAW DFT in VASP 6.6.1, as the difference of total energies with and without a core hole, corrected on a surface for the hole's periodic images. Each functional takes the same structure, which r²SCAN+rVV10 in our DFT code relaxed, mostly from a learned potential's proposal. Each element's binding energies are tied to one measured line, so the functionals' agreement on their size shows little, and it's their changes between members that test them. The runs have a frozen core, and on our test molecules r²SCAN's 2p shifts of Al, Si, P and S were on average 6 to 7% larger than all-electron PySCF's, by up to 0.6 eV, and some metals' were off by as large a share or more. A small shift whose initial- and final-state parts nearly cancel can be off by a larger one. A member with unlike atoms of an element gives the sort that its note names. Unless the quantity names an element, that atom can be of another element from one member to the next, as the one that binds comes first. Outside metals each face has its own zero, its vacuum level, so a change of binding energy between faces includes that of their potentials, and spectra wouldn't show it as it stands. Members can differ in their site and coverage, and their own records have the known errors."], "members": [{"member": "NH3", "note": "1s of N in NH3, bonded to 3 H, and to Ta of the surface; its own record has a doubt; its sort is unchecked against measurements. Here the slab is probably too thin or too distorted, so Ta's lines may be off by 0.8 eV, which can be most of a shift, and others are less sure.", "r²SCAN": 401.12, "RPBE": 400.99, "PBEsol": 400.96}, {"member": "aniline", "note": "1s of N in aniline, bonded to 2 H and C; its own record has a doubt; its sort is unchecked against measurements. Here the slab is probably too thin or too distorted, so Ta's lines may be off by 0.8 eV, which can be most of a shift, and others are less sure.", "r²SCAN": 400.32, "RPBE": 400.18, "PBEsol": 400.15}], "agreement": {"margin": 0.1, "all methods": {"on_each_member's_sign": {"agree": 2, "disagree": 0}, "on_each_pair's_order": {"agree": 1, "disagree": 0}}, "RPBE against r²SCAN": {"on_each_member's_sign": {"agree": 2, "disagree": 0}, "on_each_pair's_order": {"agree": 1, "disagree": 0}, "mean_difference": -0.135, "mean_absolute_difference_as_percent_of_the_mean_size": 0.0, "mean_absolute_difference_in_changes_between_members_as_percent_of_their_mean_size": 1.2}, "PBEsol against r²SCAN": {"on_each_member's_sign": {"agree": 2, "disagree": 0}, "on_each_pair's_order": {"agree": 1, "disagree": 0}, "mean_difference": -0.165, "mean_absolute_difference_as_percent_of_the_mean_size": 0.0, "mean_absolute_difference_in_changes_between_members_as_percent_of_their_mean_size": 1.2}}}, {"quantity": "shift of the named atom's line from the free molecule's, in eV", "methods_and_checks": ["Plane-wave PAW DFT in VASP 6.6.1, as the difference of total energies with and without a core hole, corrected on a surface for the hole's periodic images. Each functional takes the same structure, which r²SCAN+rVV10 in our DFT code relaxed, mostly from a learned potential's proposal. Each element's binding energies are tied to one measured line, so the functionals' agreement on their size shows little, and it's their changes between members that test them. The runs have a frozen core, and on our test molecules r²SCAN's 2p shifts of Al, Si, P and S were on average 6 to 7% larger than all-electron PySCF's, by up to 0.6 eV, and some metals' were off by as large a share or more. A small shift whose initial- and final-state parts nearly cancel can be off by a larger one. A member with unlike atoms of an element gives the sort that its note names. Unless the quantity names an element, that atom can be of another element from one member to the next, as the one that binds comes first. Outside metals each face has its own zero, its vacuum level, so a change of binding energy between faces includes that of their potentials, and spectra wouldn't show it as it stands. Members can differ in their site and coverage, and their own records have the known errors."], "members": [{"member": "NH3", "note": "1s of N in NH3, bonded to 3 H, and to Ta of the surface; counted from free NH3's N bonded to 3 H; its own record has a doubt; its sort is unchecked against measurements. Here the slab is probably too thin or too distorted, so Ta's lines may be off by 0.8 eV, which can be most of a shift, and others are less sure.", "r²SCAN": -1.12, "RPBE": -1.35, "PBEsol": -1.07}, {"member": "aniline", "note": "1s of C in aniline, bonded to H and 2 C, and to Ta of the surface; the mean of 4 at -2.19 and 1 at -1.81 in r²SCAN; counted from free aniline's C bonded to H and 2 C (the one at 289.86 eV in r²SCAN, 1.39 and 1.40 Å from its heavy neighbours) and free aniline's C bonded to H and 2 C (the one at 289.69 eV in r²SCAN, 1.39 and 1.39 Å from its heavy neighbours); its own record has a doubt; its sort is unchecked against measurements. Here the slab is probably too thin or too distorted, so Ta's lines may be off by 0.8 eV, which can be most of a shift, and others are less sure. Of its like atoms that share a line, only the one with the hole gives the shift. They differ in the gas, so a step to another member can include a change of atom.", "r²SCAN": -2.11, "RPBE": -2.15, "PBEsol": -1.95}], "agreement": {"margin": 0.1, "all methods": {"on_each_member's_sign": {"agree": 2, "disagree": 0}, "on_each_pair's_order": {"agree": 1, "disagree": 0}}, "RPBE against r²SCAN": {"on_each_member's_sign": {"agree": 2, "disagree": 0}, "on_each_pair's_order": {"agree": 1, "disagree": 0}, "mean_difference": -0.135, "mean_absolute_difference_as_percent_of_the_mean_size": 8.4, "mean_absolute_difference_in_changes_between_members_as_percent_of_their_mean_size": 19.2}, "PBEsol against r²SCAN": {"on_each_member's_sign": {"agree": 2, "disagree": 0}, "on_each_pair's_order": {"agree": 1, "disagree": 0}, "mean_difference": 0.105, "mean_absolute_difference_as_percent_of_the_mean_size": 6.5, "mean_absolute_difference_in_changes_between_members_as_percent_of_their_mean_size": 11.1}}}, {"quantity": "shift from the substrate's own line, of a surface atom that the species has changed, in eV", "methods_and_checks": ["Plane-wave PAW DFT in VASP 6.6.1, as the difference of total energies with and without a core hole, corrected on a surface for the hole's periodic images. Each functional takes the same structure, which r²SCAN+rVV10 in our DFT code relaxed, mostly from a learned potential's proposal. Each element's binding energies are tied to one measured line, so the functionals' agreement on their size shows little, and it's their changes between members that test them. The runs have a frozen core, and on our test molecules r²SCAN's 2p shifts of Al, Si, P and S were on average 6 to 7% larger than all-electron PySCF's, by up to 0.6 eV, and some metals' were off by as large a share or more. A small shift whose initial- and final-state parts nearly cancel can be off by a larger one. A member with unlike atoms of an element gives the sort that its note names. Unless the quantity names an element, that atom can be of another element from one member to the next, as the one that binds comes first. Outside metals each face has its own zero, its vacuum level, so a change of binding energy between faces includes that of their potentials, and spectra wouldn't show it as it stands. Members can differ in their site and coverage, and their own records have the known errors."], "members": [{"member": "NH3", "note": "4f7/2 of surface Ta bonded to 5 N, and to N of the species; its own record has a doubt; its sort is unchecked against measurements. Here the slab is probably too thin or too distorted, so Ta's lines may be off by 0.8 eV, which can be most of a shift, and others are less sure.", "r²SCAN": -0.13, "RPBE": -0.17, "PBEsol": -0.17}, {"member": "aniline", "note": "4f7/2 of surface Ta bonded to 5 N, and to C of the species; its own record has a doubt; its sort is unchecked against measurements. Here the slab is probably too thin or too distorted, so Ta's lines may be off by 0.8 eV, which can be most of a shift, and others are less sure.", "r²SCAN": -0.12, "RPBE": -0.19, "PBEsol": -0.21}], "agreement": {"margin": 0.1, "all methods": {"on_each_member's_sign": {"agree": 2, "disagree": 0}, "on_each_pair's_order": {"agree": 0, "disagree": 0, "too_close_to_tell": 1}}, "RPBE against r²SCAN": {"on_each_member's_sign": {"agree": 2, "disagree": 0}, "on_each_pair's_order": {"agree": 0, "disagree": 0, "too_close_to_tell": 1}, "mean_difference": -0.055, "mean_absolute_difference_as_percent_of_the_mean_size": 44.0, "mean_absolute_difference_in_changes_between_members_as_percent_of_their_mean_size": null}, "PBEsol against r²SCAN": {"on_each_member's_sign": {"agree": 2, "disagree": 0}, "on_each_pair's_order": {"agree": 0, "disagree": 0, "too_close_to_tell": 1}, "mean_difference": -0.065, "mean_absolute_difference_as_percent_of_the_mean_size": 52.0, "mean_absolute_difference_in_changes_between_members_as_percent_of_their_mean_size": null}}}]}